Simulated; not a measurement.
{"formula": "HfVMo", "space_group": "Imma", "property": "plasma frequency and Fermi velocity", "method": {"name": "r²SCAN", "program": "The DFT code and BoltzTraP2 26.3.1", "known_error": "In our tests on 28 metals, its plasma frequencies missed the measured ones by 13% in the median and were mostly too high, most of all in the magnets Fe and FeSn, at 1.7 and 2.6 times the measured."}, "notes": ["BoltzTraP2 interpolated the bands from 298 irreducible k-points. The sums over the Fermi surface are at 300 K, without spin–orbit coupling. The plasma frequency is Drude's, unscreened. All electrons are taken to have one mean free path λ, which isn't calculated. Correlations that make electrons heavier are left out."], "structure": {"cell": {"a": 5.204, "b": 5.305, "c": 7.375}, "sites": [["Hf", "4e", 0, 0.25, 0.6252], ["V", "4a", 0, 0, 0], ["Mo", "4c", 0.25, 0.25, 0.25]], "relaxed_in": "r²SCAN", "starting_structure": "a calculated one, made by putting other elements into a structure from the Materials Project or the Crystallography Open Database and relaxing it with the learned potential PET-OMat"}, "values": {"plasma_frequency_eV": 4.08, "rms_fermi_velocity_1e5_m_per_s": 3.07, "resistivity_times_mean_free_path_1e-16_ohm_m2": 10.2, "lowest_plasma_frequency_eV": 3.39, "highest_plasma_frequency_eV": 5.12, "resistivity_times_mean_free_path_along_best_axis_1e-16_ohm_m2": 7.36, "resistivity_times_mean_free_path_along_worst_axis_1e-16_ohm_m2": 13.3}, "ground_state": {"method": "r²SCAN", "program": "dft", "energy_above_hull_meV_per_atom": 0, "magnetic_order": "none"}, "notes_on_the_results": {"notes": ["The plasma frequency is 5.12 eV along a, 3.51 along c and 3.39 along b, with a root mean square of 4.08. On their own k-mesh, these sums have 1.15 states per eV and atom at the Fermi level.", "The resistivity times λ is 7.36 × 10⁻¹⁶ Ω m² along a, 12.1 along c and 13.3 along b, with a harmonic mean of 10.2."]}, "run_times": {"this_property": ["r²SCAN single point with band energies, 2 runs (6 atoms, 432 k-points): 17 s (bands at 125 k-points) and 25 s (bands at 298 k-points) on 4 vCPUs (AMD EPYC).", "r²SCAN single point with band energies (6 atoms, 432 k-points, bands at 320 k-points): 11 s on 16 vCPUs (AMD EPYC).", "BoltzTraP2, band interpolation and Boltzmann transport, 2 runs (6 atoms, 8 bands): 6 s (125 irreducible k-points) and 8 s (298 irreducible k-points) on 4 vCPUs (AMD EPYC).", "Together these used 6.7 vCPU-minutes."]}}